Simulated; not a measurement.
{"formula": "K4RhO4", "space_group": "C2/m", "property": "band gap", "method": {"name": "HSE06, without phonons or spin–orbit coupling", "program": "dft", "known_error": "In our one test on a magnet of a 4d or 5d metal HSE06's gap was about 2 eV wider than the measured one, and in 44 magnetic insulators of 3d metals it missed by 0.7 eV on average."}, "notes": ["Whether the gap is direct is judged in the zone of the magnetic cell, which is twice as large as the crystal's primitive cell and folds its bands.", "Excitations within a partly filled d shell can absorb light far below this gap.", "The remaining notes are on the crystal's structure and ground state.", "r²SCAN can choose the wrong magnetic order, or give one to a crystal that really has none."], "caution": "The crystal's structure or ground state is in some doubt; see the notes after the results.", "values": {"band_gap_eV": 2.58, "gap_type": "direct", "least_direct_gap_eV": 2.58}, "structure": {"cell": {"a": 9.029, "b": 6.308, "c": 6.09, "beta": 104.77}, "sites": [["K", "4i", 0.1904, 0, 0.5864], ["K", "4i", 0.3774, 0, 0.1388], ["Rh", "2a", 0, 0, 0], ["O", "8j", 0.108, 0.2134, 0.2008]], "relaxed_in": "r²SCAN", "starting_structure": "a guess, made by putting other elements into another crystal's structure, and relaxing or resizing it with learned potentials"}, "ground_state": {"method": "r²SCAN", "program": "dft", "energy_above_hull_meV_per_atom": 0, "band_gap_eV": 1.22, "magnetic_order": "antiferromagnetic"}, "notes_on_the_results": {"notes": ["The remaining notes are on the crystal's structure and ground state.", "The ground state leaves out spin–orbit coupling, which is strong on Rh, and can change or remove the moments, and with them the order and any gap."]}, "run_times": {"this_property": ["HSE06 single point with band energies (18 atoms, 24 k-points, bands at 7 k-points, spin-polarised): 38 s on 16 vCPUs (Intel Xeon)."]}}